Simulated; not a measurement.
{"formula": "HfRuPtZn", "space_group": "F-43m", "property": "Bader charges", "method": {"name": "r²SCAN, with Bader's analysis of the density", "program": "our DFT code", "known_error": "In our tests on over 100 crystals, our DFT code's and VASP's mean charges of an element differed by 0.01 e in the median, and by about 0.3 e at most, in perchlorates, where our DFT code's match a calculation with all the electrons."}, "notes": ["A Bader charge is not an oxidation state: in a salt it's usually smaller, and in an alloy it also counts how the atoms share the space.", "Our own script averages the atoms' charges, and gives any maximum of the density on a bond between two like atoms of a non-metal or metalloid to those atoms.", "Electrons between the atoms, as in an electride, count as an atom's unless the density has a maximum there.", "The values leave out spin–orbit coupling."], "values": {"mean_charges_e": {"Hf": 1.77, "Ru": -0.74, "Pt": -1.41, "Zn": 0.38}, "mean_basin_volumes_Å3": {"Hf": 11.8, "Ru": 17.9, "Pt": 20.8, "Zn": 11.4}}, "structure": {"cell": {"a": 6.282}, "sites": [["Hf", "4a", 0, 0, 0], ["Ru", "4c", 0.25, 0.25, 0.25], ["Pt", "4d", 0.75, 0.75, 0.75], ["Zn", "4b", 0.5, 0.5, 0.5]], "relaxed_in": "r²SCAN", "starting_structure": "a calculated one from the Open Quantum Materials Database"}, "ground_state": {"method": "r²SCAN", "program": "our DFT code", "energy_above_hull_meV_per_atom": 0, "magnetic_order": "none"}, "run_times": {"this_property": ["Our DFT code, r²SCAN single point with Bader charges (4 atoms, 15×15×15 k-mesh): 16 s on 4 vCPUs (AMD EPYC)."]}}